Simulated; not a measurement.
{"material": "amorphous Ge₂₈La₂₆Nb₂₆Pb₂₀ oxide", "family": "optical oxide films and glasses", "design": {"base": "Ge", "second": "La", "second_percent": 26, "third": "Nb", "third_percent": 26, "fourth": "Pb", "fourth_percent": 20}, "nominal_atomic_percent": {"Ge": 10.0, "La": 9.29, "Nb": 9.29, "O": 64.29, "Pb": 7.14}, "method": "One cell of this glass, which learned potentials quenched from the melt and DFT then relaxed. One cell's values scatter about the glass's. Springs kept the hot anions from pairing. So fast a quench leaves more disorder than a real glass has, and the composition may really crystallise or unmix. VASP then calculated the cells in r²SCAN+rVV10 at one k-point, without spin. A cell counts as relaxed if no force is over 0.15 eV/Å. A learned potential proposes how the ions follow a strain or a field, and directions in which it slides are pinned. That can leave one cell's modulus a fifth too high. The moduli are Voigt's averages, an upper bound. Neighbours are counted within 1.32 times the cation's usual distance to its three nearest anions, and their means are over the cations. The mean bond length averages each kind of bond's median. The formation energy is from the elements' crystals and molecules, whose runs had their own cutoff and k-meshes, with no correction. The electrons' responses are plain r²SCAN's. The spectrum is of independent electrons on a finer mesh, with the empty bands raised by HSE06's shift. Tauc's line is fitted where α is 30,000 to 200,000 per cm, and no gap is given where it ends well below the cells' lowest transitions. The index is at 633 nm, from ε∞ in a finite field, with that spectrum's dispersion.", "check_against_measurements": {"summary": "Against measurements on dense films and bulk glasses of oxides and oxynitrides, this method's mean error, and its root-mean-square error in a change, were: density 1% low and 5% (45 cases); Young's modulus 18% low and 21% (29 cases); index 1% high and 3% (34 cases); dielectric constant κ 3% low and 37% (76 cases); Tauc gap 13% low and 23% (31 cases, and 1 with no value). Over amorphous materials of all sorts, they were 1% high and 2% for 50 bond lengths, and 1% high and 13% for 53 coordination numbers. No formation energy or thermal conductivity was compared.", "properties": {"density": {"bar": "met", "least_change_taken_as_resolved": "12%"}, "Young's modulus": {"bar": "missed, with an error in a change of 21% (23% among films), against a bar of 11% and 64% for predicting no change", "least_change_taken_as_resolved": "26%"}, "refractive index": {"bar": "missed, with an error in a change of 4.1% among films, against a bar of 3.5% and 19% for predicting no change", "least_change_taken_as_resolved": "7%"}, "dielectric constant κ": {"bar": "missed, with an error in a change of 37% (45% among films), against a bar of 15% and 90% for predicting no change", "least_change_taken_as_resolved": "57%"}, "Tauc gap": {"bar": "missed, with an error in a change of 23%, against a bar of 9% and 39% for predicting no change", "least_change_taken_as_resolved": "26%"}, "mean bond length": {"bar": "missed, with an error in a change of 2.7% among films, against a bar of 2% and 22% for predicting no change", "least_change_taken_as_resolved": "4%"}, "mean coordination number": {"bar": "missed, with an error in a change of 13% (15% among films), against a bar of 10% and 69% for predicting no change", "least_change_taken_as_resolved": "17%"}}}, "atoms_in_the_cell": {"Ge": 10, "La": 9, "Nb": 9, "O": 63, "Pb": 7}, "density_g_per_cm3": 5.997, "youngs_modulus_gpa": 74.872, "mean_coordination": 5.771, "mean_bond_length_angstrom": 2.214, "formation_energy_ev_per_atom": -2.576, "static_dielectric_constant": 20.059, "refractive_index": 2.096, "tauc_gap_ev": 4.169, "bulk_modulus_gpa": 54.131, "shear_modulus_gpa": 29.489, "electronic_dielectric_constant": 4.208, "hse06_gap_between_levels_at_gamma_ev": 4.177, "failures": [], "structure_from_the_learned_potential": {"cubic_cell_side_angstrom": 11.487, "positions_angstrom": {"Ge": [[2.048, 8.813, 1.712], [0.242, 3.267, 3.271], [9.402, 9.62, 8.688], [7.316, 10.764, 10.931], [9.544, 3.671, 5.401], [2.018, 5.787, 3.047], [2.548, 6.955, 6.164], [10.818, 10.372, 5.778], [6.353, 3.262, 1.936], [8.224, 0.964, 4.96]], "La": [[2.455, 10.263, 5.045], [6.139, 5.951, 11.209], [7.6, 9.334, 5.729], [1.601, 2.144, 6.628], [9.272, 1.428, 1.412], [5.473, 8.313, 8.297], [1.732, 0.605, 0.719], [5.214, 1.727, 10.44], [10.887, 6.926, 5.272]], "Nb": [[10.936, 1.161, 9.571], [4.937, 0.388, 6.648], [4.411, 4.768, 7.94], [10.472, 9.532, 0.104], [8.607, 3.806, 10.042], [3.01, 4.323, 11.435], [7.741, 5.814, 7.255], [4.645, 9.605, 11.244], [8.281, 8.692, 2.351]], "O": [[8.734, 4.139, 8.229], [6.022, 4.566, 6.927], [11.356, 2.378, 8.257], [9.979, 2.554, 10.624], [1.671, 4.723, 10.263], [4.054, 6.101, 6.23], [6.835, 7.205, 6.353], [3.108, 2.405, 0.037], [3.994, 0.969, 5.107], [3.431, 4.979, 3.762], [2.855, 8.626, 6.622], [11.045, 4.215, 6.116], [8.011, 3.659, 1.49], [8.877, 2.168, 6.019], [3.913, 11.31, 0.246], [8.668, 9.727, 10.51], [5.882, 10.763, 9.897], [5.966, 1.664, 1.322], [0.583, 0.012, 6.166], [0.967, 9.486, 0.456], [8.92, 5.407, 10.892], [4.428, 4.035, 9.709], [2.153, 10.228, 2.727], [5.865, 3.371, 3.632], [10.072, 8.011, 1.033], [3.76, 6.102, 11.417], [9.197, 10.273, 1.568], [6.471, 10.112, 0.887], [5.332, 1.542, 7.99], [3.69, 8.646, 1.103], [10.113, 9.271, 6.966], [1.907, 7.043, 4.486], [0.169, 2.262, 1.832], [7.858, 0.9, 11.024], [7.837, 1.053, 3.281], [1.233, 0.651, 9.808], [3.576, 9.294, 9.706], [10.018, 3.11, 3.755], [6.875, 3.516, 10.353], [10.744, 8.966, 9.716], [5.145, 4.244, 1.088], [9.49, 6.545, 7.25], [1.432, 2.57, 4.333], [9.17, 8.046, 3.848], [9.926, 11.37, 8.639], [7.799, 9.296, 8.103], [6.834, 0.261, 5.72], [7.573, 7.098, 1.597], [0.381, 5.074, 3.451], [10.808, 0.087, 11.47], [8.4, 4.972, 5.358], [3.908, 6.473, 8.699], [3.025, 3.783, 7.276], [2.132, 4.527, 1.645], [6.97, 9.432, 3.43], [9.377, 11.049, 5.0], [5.296, 9.989, 6.6], [6.888, 6.233, 8.87], [1.535, 7.164, 1.963], [5.79, 8.166, 10.646], [1.069, 6.514, 7.006], [3.072, 0.027, 7.287], [0.222, 9.209, 4.84]], "Pb": [[9.402, 5.624, 1.615], [5.725, 11.426, 2.744], [2.223, 7.019, 10.081], [11.187, 5.032, 8.259], [3.581, 2.828, 3.13], [5.61, 5.547, 4.534], [1.814, 10.09, 8.486]]}}, "structure_relaxed_by_dft": {"cubic_cell_side_angstrom": 11.343, "positions_angstrom": {"Ge": [[2.158, 8.739, 1.756], [0.269, 3.291, 3.185], [9.282, 9.453, 8.531], [7.238, 10.835, 10.577], [9.482, 3.642, 5.322], [2.067, 5.731, 3.299], [2.563, 6.766, 6.571], [10.765, 10.194, 5.671], [6.307, 3.202, 1.781], [8.158, 0.973, 4.876]], "La": [[2.597, 9.978, 5.061], [6.071, 5.929, 11.05], [7.496, 9.222, 5.589], [1.621, 2.123, 6.511], [9.248, 1.381, 1.398], [5.197, 8.167, 8.01], [1.707, 0.617, 0.783], [4.865, 1.739, 10.167], [10.783, 6.809, 5.402]], "Nb": [[10.81, 1.19, 9.442], [4.904, 0.475, 6.565], [4.437, 4.713, 7.747], [10.369, 9.373, 0.086], [8.271, 3.496, 10.029], [2.879, 4.386, 0.04], [7.562, 5.616, 7.161], [4.643, 9.502, 11.04], [8.262, 8.474, 2.338]], "O": [[8.396, 3.887, 8.224], [5.979, 4.379, 6.563], [11.187, 2.329, 8.052], [10.005, 2.595, 10.521], [1.376, 4.735, 10.406], [4.256, 6.241, 6.238], [6.839, 7.09, 6.254], [3.007, 2.464, 0.14], [3.888, 1.057, 5.105], [3.459, 4.829, 3.966], [2.767, 8.524, 6.818], [10.95, 4.194, 6.082], [7.979, 3.49, 1.227], [8.792, 2.163, 5.959], [3.798, 11.182, 0.127], [8.575, 9.707, 10.331], [5.778, 10.767, 9.588], [5.88, 1.628, 1.128], [0.72, 11.253, 6.15], [1.009, 9.319, 0.506], [8.606, 5.243, 10.598], [4.124, 4.048, 9.527], [2.273, 10.185, 2.738], [5.98, 3.254, 3.517], [10.0, 7.812, 1.011], [3.634, 6.128, 11.205], [9.133, 10.082, 1.55], [6.417, 10.19, 0.702], [5.306, 1.768, 7.782], [3.814, 8.577, 1.147], [10.005, 9.052, 6.817], [1.923, 6.816, 4.817], [0.156, 2.292, 1.746], [7.938, 1.097, 10.597], [7.773, 0.984, 3.187], [1.277, 0.823, 9.725], [3.514, 9.138, 9.576], [9.887, 3.079, 3.665], [6.486, 3.477, 10.267], [10.571, 8.707, 9.596], [5.077, 4.32, 1.155], [9.27, 6.349, 7.424], [1.402, 2.491, 4.236], [9.078, 7.933, 3.893], [9.93, 11.158, 8.472], [7.656, 9.197, 7.945], [6.767, 0.29, 5.655], [7.57, 6.874, 1.566], [0.36, 5.069, 3.506], [10.733, 0.027, 11.315], [8.366, 4.98, 5.305], [3.36, 6.346, 8.374], [3.061, 3.834, 6.945], [2.161, 4.507, 1.832], [6.849, 9.232, 3.261], [9.338, 10.931, 4.915], [5.124, 9.854, 6.283], [6.252, 5.935, 8.584], [1.688, 7.141, 2.224], [5.8, 8.122, 10.364], [0.938, 6.442, 7.241], [3.152, 0.087, 7.384], [0.317, 9.043, 4.725]], "Pb": [[9.478, 5.483, 1.346], [5.653, 11.288, 2.623], [1.908, 6.992, 9.957], [10.897, 4.84, 8.377], [3.609, 2.761, 3.141], [5.671, 5.464, 4.384], [1.715, 10.042, 8.458]]}}, "run_times": ["melt and quench on the learned potential PET-MAD-S 1.6 (with VASP's single points, to correct its pressure), 6 runs (98 to 101 atoms): 9,077 to 11,689 s each on 4 vCPUs (AMD EPYC).", "r²SCAN+rVV10 relaxation in VASP, 6 runs (98 to 101 atoms): 950 to 5,556 s each on 16 vCPUs (AMD EPYC, Intel Xeon).", "r²SCAN response to a field in VASP, 4 runs (98 atoms): 3,193 to 7,136 s each on 16 vCPUs (AMD EPYC).", "r²SCAN response to a field in VASP (again, by damped steps, as the Born charges had missed their sum rule), 4 runs (98 atoms): 2,745 to 5,713 s each on 16 vCPUs (AMD EPYC, Intel Xeon).", "r²SCAN+rVV10 force constants in VASP, 4 runs (98 atoms): 1,238 to 2,287 s each on 16 vCPUs (AMD EPYC, Intel Xeon).", "r²SCAN+rVV10 elastic constants in VASP, with no result: 3,613 s on 16 vCPUs (Intel Xeon).", "HSE06 levels in VASP, 4 runs (98 atoms): 343 to 973 s each on 16 vCPUs (AMD EPYC, Intel Xeon).", "r²SCAN optical spectrum in VASP, 4 runs (98 atoms): 867 to 1,340 s each on 16 vCPUs (AMD EPYC, Intel Xeon).", "r²SCAN+rVV10 elastic constants in VASP, 5 runs (98 to 101 atoms): 3,415 to 7,649 s each on 16 vCPUs (AMD EPYC)."]}